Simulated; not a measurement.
{"formula": "ScTa2Co9", "space_group": "R-3m", "property": "electric field gradients and quadrupole couplings", "method": {"name": "r²SCAN", "program": "dft", "known_error": "In our tests on 74 crystals, none a known magnet or with a U, 83 quadrupole couplings lay typically 10% from the measured ones, but small ones can be far off, and in four salts with nearly degenerate d orbitals Fe's Mössbauer splittings were mostly 1.6 to 3 times too large."}, "notes": ["The gradients are for atoms at rest. Vzz is the tensor's principal value of largest size. A coupling is the size of eQVzz/h, for the isotope's tabulated quadrupole moment Q (Stone, IAEA, INDC(NDS)-0833, 2021). A site's number counts its element's sites in the structure's order.", "Spin–orbit coupling is left out, which can move the gradients at and beside Ta. In our tests it moved some heavy elements' by next to nothing, and Bi's in Bi₂Se₃ by over half.", "The gradients are those of the magnetic state, whose order, uneven filling of the orbitals or slight distortion can give a site a gradient or an asymmetry that the structure's symmetry forbids. Where it makes a site's atoms differ, the largest is given. An NQR line leaves out the hyperfine field of that order, which would split it.", "The remaining notes are on the crystal's structure and ground state.", "r²SCAN puts the magnetic metals Cr, Fe and Co too low in energy beside many of their compounds, so one that has been made can seem unstable, most of all where that element is among its competing phases.", "r²SCAN can give a metal moments that are too large, or that the real one lacks, and can choose the wrong order."], "caution": "Some of these results are doubtful; see the notes after them.", "values": {"sites": {"Sc": {"Vzz_1e21_V_per_m2": 2.77, "asymmetry": 0.0, "Vzz_axis": "along c", "isotope": "45Sc", "quadrupole_coupling_size_MHz": 14.7, "highest_NQR_line_MHz": 3.16}, "Ta": {"Vzz_1e21_V_per_m2": 16.9, "asymmetry": 0.0, "isotope": "181Ta", "quadrupole_coupling_size_MHz": 1294, "highest_NQR_line_MHz": 277}, "Co1": {"Vzz_1e21_V_per_m2": -4.2, "asymmetry": 0.0, "isotope": "59Co", "quadrupole_coupling_size_MHz": 42.6, "highest_NQR_line_MHz": 9.13}, "Co2": {"Vzz_1e21_V_per_m2": -5.57, "asymmetry": 0.0, "isotope": "59Co", "quadrupole_coupling_size_MHz": 56.5, "highest_NQR_line_MHz": 12.1}, "Co3": {"Vzz_1e21_V_per_m2": -5.23, "asymmetry": 0.54, "isotope": "59Co", "quadrupole_coupling_size_MHz": 53.1, "highest_NQR_line_MHz": 11.0}}}, "structure": {"cell": {"a": 4.751, "c": 23.532}, "sites": [["Sc", "3a", 0, 0, 0], ["Ta", "6c", 0, 0, 0.1432], ["Co", "3b", 0, 0, 0.5], ["Co", "6c", 0, 0, 0.3336], ["Co", "18h", 0.1656, 0.8344, 0.2489]], "relaxed_in": "r²SCAN", "starting_structure": "a calculated one from the Alexandria database"}, "ground_state": {"method": "r²SCAN", "program": "dft", "energy_above_hull_meV_per_atom": 49, "magnetic_order": "ferromagnetic"}, "notes_on_the_results": {"notes": ["At Ta, Co1, Co2 and Co3, a coarser mesh of k-points may change the gradient by up to a quarter, or by 0.04 × 10²¹ V/m² where it is small."]}, "run_times": {"this_property": ["r²SCAN single point with electric field gradients, 2 runs (12 atoms, spin-polarised): 37 s (784 k-points) and 2.1 min (1,323 k-points) on 16 vCPUs (Intel Xeon)."]}}